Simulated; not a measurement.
{"formula": "Sr4CaGe3", "space_group": "I4/mcm", "property": "electric field gradients and quadrupole couplings", "method": {"name": "r²SCAN", "program": "dft", "known_error": "In our tests on 74 crystals, 83 quadrupole couplings of various elements lay typically 10% from the measured ones, and within 25% four times in five, though small ones can be far off."}, "notes": ["The gradients are for atoms at rest. Vzz is the tensor's principal value of largest size. A coupling is the size of eQVzz/h, for the isotope's tabulated quadrupole moment Q (Stone, IAEA, INDC(NDS)-0833, 2021). A site's number counts its element's sites in the structure's order."], "caution": "Some of these results are doubtful; see the notes after them.", "structure": {"cell": {"a": 7.997, "c": 15.946}, "sites": [["Sr", "16l", 0.1804, 0.6804, 0.1383], ["Ca", "4c", 0, 0, 0], ["Ge", "4a", 0, 0, 0.25], ["Ge", "8h", 0.3841, 0.8841, 0]], "relaxed_in": "r²SCAN", "starting_structure": "a calculated one, made by putting other elements into a structure from the Materials Project or the Crystallography Open Database and relaxing it with the learned potential PET-OMat"}, "values": {"sites": {"Sr": {"Vzz_1e21_V_per_m2": 4.37, "asymmetry": 0.2, "isotope": "87Sr", "quadrupole_coupling_size_MHz": 32.2, "highest_NQR_line_MHz": 5.36}, "Ca": {"Vzz_1e21_V_per_m2": 4.82, "asymmetry": 0.0, "Vzz_axis": "along c", "isotope": "43Ca", "quadrupole_coupling_size_MHz": 4.75, "highest_NQR_line_MHz": 1.02}, "Ge1": {"Vzz_1e21_V_per_m2": 0.51, "asymmetry": 0.0, "isotope": "73Ge", "quadrupole_coupling_size_MHz": 2.42, "highest_NQR_line_MHz": 0.404}, "Ge2": {"Vzz_1e21_V_per_m2": 11.7, "asymmetry": 0.04, "isotope": "73Ge", "quadrupole_coupling_size_MHz": 55.4, "highest_NQR_line_MHz": 9.23}}}, "ground_state": {"method": "r²SCAN", "program": "dft", "energy_above_hull_meV_per_atom": 12, "magnetic_order": "none"}, "notes_on_the_results": {"notes": ["At Sr, Ge1 and Ge2, a coarser mesh of k-points may change the gradient by up to a quarter, or by 0.04 × 10²¹ V/m² where it is small.", "The remaining notes are on the crystal's structure and ground state.", "The ground state's bands, in r²SCAN, touch or overlap only slightly, and that functional can close a real gap."]}, "run_times": {"this_property": ["r²SCAN single point with electric field gradients, 2 runs (16 atoms): 14 s (200 k-points) and 16 s (392 k-points) on 16 vCPUs (AMD EPYC)."]}}